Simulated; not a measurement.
{"material": "β-Al₀.₇₅Ga₁.₂₅O₃/β-Al₁.₂₅In₀.₂₅Ga₀.₅O₃ on β-Al₁.₂₅In₀.₂₅Ga₀.₅O₃(001)", "family": "junctions of β-Ga₂O₃'s alloys", "design": {"substrate": "beta-Al1.25In0.25Ga0.5O3", "face": "001", "first": "beta-Al0.75Ga1.25O3", "second": "beta-Al1.25In0.25Ga0.5O3"}, "junction": "β-Al₀.₇₅Ga₁.₂₅O₃/β-Al₁.₂₅In₀.₂₅Ga₀.₅O₃ on β-Al₁.₂₅In₀.₂₅Ga₀.₅O₃(001)", "structure": "β-gallia", "substrate": "β-Al₁.₂₅In₀.₂₅Ga₀.₅O₃", "face": "(001)", "method": {"program": "dft", "version": "0.2.0 for most permittivities and relaxations of superlattices", "settings": "PAW at 520 eV. Each layer is relaxed in r²SCAN as a strained bulk crystal. Its band edges are those of a dielectric-dependent hybrid, which is PBE0 with its share of exact exchange set once to the inverse of the layer's electronic permittivity in r²SCAN. r²SCAN adds the shifts from a finer k-mesh and from spin–orbit coupling. The potentials at the atoms of an r²SCAN superlattice line up the two layers, whose middles are held while the interfaces relax, and the barriers are the mean of its two interfaces'."}, "check_against_measurements": {"summary": "The barrier for electrons was compared with 10 measured junctions of β-(Al,Ga)₂O₃ on β-Ga₂O₃ (Bhuiyan et al., 2020, 2021 and 2023; Wakabayashi et al., 2018), each a valence offset from photoemission plus measured gaps, with up to 52% Al, which was rounded to eighths. Its mean error was 0.07 eV in a value and 0.12 eV in a change between two junctions, but nine of the ten come from one laboratory and are uncertain by 0.15 to 0.2 eV, and four are on (100), which isn't offered here since its calculated value depends by up to 0.2 eV on where the alloy's cell is cut. The barrier for holes, on which the type of alignment rests, failed its check, and the face's effect, alloys with In or more Al, other substrates and the gaps are unchecked.", "properties": {"barrier for electrons": {"bar": "met", "least_change_taken_as_resolved": "0.2 eV"}}, "failed": {"barrier for holes": "an error in a change of 0.133 eV, against a bar of 0.06 and 0.125 for predicting no change"}}, "warnings": "An alloy is one small ordered cell, the interfaces are undoped, and the atoms don't vibrate. Whether a layer could be grown, or would relax its strain, separate or take another structure, is untested.", "definitions": "The barrier for electrons is the second layer's conduction edge less the first's, and that for holes is the first's valence edge less the second's. Of the four methods, the last is the result, and the only one that the check against measurements speaks of. The substrate only sets the lattice in the plane. Strain is positive under tension, against a lattice that in an alloy is interpolated linearly between calculated ones.", "barriers_from_the_first_layer_into_the_second_eV": {"r²SCAN": {"electrons": -0.005, "holes": 0.036}, "HSE06": {"electrons": -0.054, "holes": 0.05}, "dielectric-dependent hybrid": {"electrons": -0.015, "holes": 0.146}, "that hybrid with spin–orbit coupling": {"electrons": -0.014, "holes": 0.146}}, "calculated_alignment": "between straddling and staggered, as one barrier is under 0.1 eV", "layers": [{"material": "β-Al₀.₇₅Ga₁.₂₅O₃", "is_an_ordered_model_of_an_alloy": true, "strains_along_the_cell_vectors_in_the_plane_percent": [0.59, 0.47], "principal_strains_in_the_plane_percent": [0.47, 0.59], "strain_along_the_growth_percent": -0.43, "mean_bonds_A": {"Al–O": 1.941, "Ga–O": 1.992, "Ga–O in tetrahedra": 1.846}, "electronic_permittivity_r2scan": 3.45, "share_of_exact_exchange": 0.289, "orbitals_of_the_edges_r2scan": {"valence": {"O 2p": 0.98, "Ga 4p": 0.009}, "conduction": {"O 2s": 0.308, "O 2p": 0.051, "Al 3s": 0.132, "Ga 4s": 0.498, "Ga 4p": 0.009}}, "gap_eV": {"r²SCAN": 3.599, "HSE06": 4.731, "dielectric-dependent hybrid": 5.865, "that hybrid with spin–orbit coupling": 5.865}, "structure_before_relaxing_A": {"symbols": ["O", "O", "O", "O", "O", "O", "O", "O", "O", "O", "O", "O", "Al", "Al", "Al", "Ga", "Ga", "Ga", "Ga", "Ga"], "cell": [[12.157, 0.0, 0.0], [0.0, 3.005, 0.0], [-1.374082, 0.0, 5.552408]], "positions": [[1.854756, 0.0, 0.610765], [7.933256, 1.5025, 0.610765], [5.676733, 0.0, 1.426969], [11.755233, 1.5025, 1.426969], [9.453365, 0.0, 2.426402], [3.374865, 1.5025, 2.426402], [1.329553, 0.0, 3.126006], [7.408053, 1.5025, 3.126006], [5.106185, 0.0, 4.125439], [-0.972315, 1.5025, 4.125439], [8.928162, 0.0, 4.941643], [2.849662, 1.5025, 4.941643], [7.592158, 0.0, 1.743456], [1.513658, 1.5025, 1.743456], [3.19076, 0.0, 3.808952], [9.26926, 1.5025, 3.808952], [10.781183, 0.0, 1.138244], [4.702683, 1.5025, 1.138244], [0.001735, 0.0, 4.414164], [6.080235, 1.5025, 4.414164]]}, "structure_after_relaxing_A": {"symbols": ["O", "O", "O", "O", "O", "O", "O", "O", "O", "O", "O", "O", "Al", "Al", "Al", "Ga", "Ga", "Ga", "Ga", "Ga"], "cell": [[12.157, 0.0, 0.0], [0.0, 3.005, 0.0], [-1.411384, 0.0, 5.546167]], "positions": [[1.833653, -0.0, 0.665512], [7.857656, 1.5025, 0.62849], [5.70705, 0.0, 1.426643], [11.830916, 1.5025, 1.458166], [9.388531, 0.0, 2.381967], [3.33017, 1.5025, 2.4243], [1.362208, -0.0, 3.123522], [7.36499, 1.5025, 3.086312], [5.002109, -0.0, 4.093359], [-0.994424, 1.5025, 4.119425], [8.898391, 0.0, 4.956863], [2.845381, 1.5025, 4.892461], [7.549491, 0.0, 1.733445], [1.518601, 1.5025, 1.771516], [3.173021, 0.0, 3.782775], [9.247755, 1.5025, 3.795866], [10.809725, -0.0, 1.170664], [4.690236, 1.5025, 1.129713], [0.018697, 0.0, 4.427511], [6.022008, 1.5025, 4.393161]]}}, {"material": "β-Al₁.₂₅In₀.₂₅Ga₀.₅O₃", "is_an_ordered_model_of_an_alloy": true, "strains_along_the_cell_vectors_in_the_plane_percent": [0.0, 0.0], "principal_strains_in_the_plane_percent": [0.0, 0.0], "strain_along_the_growth_percent": 0.24, "mean_bonds_A": {"In–O": 2.127, "Al–O": 1.951, "Al–O in tetrahedra": 1.783, "Ga–O in tetrahedra": 1.837}, "electronic_permittivity_r2scan": 3.31, "share_of_exact_exchange": 0.302, "orbitals_of_the_edges_r2scan": {"valence": {"O 2p": 0.978, "Al 3p": 0.013}, "conduction": {"O 2s": 0.277, "O 2p": 0.115, "In 5s": 0.178, "In 5p": 0.007, "Al 3s": 0.153, "Al 3p": 0.015, "Ga 4s": 0.251}}, "gap_eV": {"r²SCAN": 3.63, "HSE06": 4.727, "dielectric-dependent hybrid": 5.996, "that hybrid with spin–orbit coupling": 5.997}, "structure_before_relaxing_A": {"symbols": ["O", "O", "O", "O", "O", "O", "O", "O", "O", "O", "O", "O", "In", "Al", "Al", "Al", "Al", "Ga", "Al", "Ga"], "cell": [[12.157, 0.0, 0.0], [0.0, 3.005, 0.0], [-1.338045, 0.0, 5.584952]], "positions": [[1.85872, 0.0, 0.614345], [7.93722, 1.5025, 0.614345], [5.685994, 0.0, 1.435333], [11.764494, 1.5025, 1.435333], [9.469113, 0.0, 2.440624], [3.390613, 1.5025, 2.440624], [1.349842, 0.0, 3.144328], [7.428342, 1.5025, 3.144328], [5.132961, 0.0, 4.149619], [-0.945539, 1.5025, 4.149619], [8.960235, 0.0, 4.970607], [2.881735, 1.5025, 4.970607], [7.603474, 0.0, 1.753675], [1.524974, 1.5025, 1.753675], [3.215481, 0.0, 3.831277], [9.293981, 1.5025, 3.831277], [10.788571, 0.0, 1.144915], [4.710071, 1.5025, 1.144915], [0.030384, 0.0, 4.440037], [6.108884, 1.5025, 4.440037]]}, "structure_after_relaxing_A": {"symbols": ["O", "O", "O", "O", "O", "O", "O", "O", "O", "O", "O", "O", "In", "Al", "Al", "Al", "Al", "Ga", "Al", "Ga"], "cell": [[12.157, 0.0, 0.0], [0.0, 3.005, 0.0], [-1.33636, 0.0, 5.598608]], "positions": [[1.781895, 0.0, 0.632279], [8.02589, 1.5025, 0.440901], [5.528732, -0.0, 1.351155], [11.791018, 1.5025, 1.472352], [9.675815, -0.0, 2.553609], [3.253768, 1.5025, 2.416206], [1.29889, -0.0, 3.162443], [7.54991, 1.5025, 3.334275], [4.990582, 0.0, 4.053315], [-0.838173, 1.5025, 4.232874], [9.197922, 0.0, 5.073913], [2.820549, 1.5025, 4.861966], [7.615483, -0.0, 1.792158], [1.451341, 1.5025, 1.772795], [3.123302, 0.0, 3.749838], [9.462925, 1.5025, 3.955941], [10.890928, 0.0, 1.213238], [4.523482, 1.5025, 1.050458], [0.057184, 0.0, 4.491471], [6.00496, 1.5025, 4.37489]]}}], "superlattice": {"thicknesses_A": {"β-Al₀.₇₅Ga₁.₂₅O₃": 13.9, "β-Al₁.₂₅In₀.₂₅Ga₀.₅O₃": 14.0}, "atoms_held": [1, 4, 7, 10, 13, 16, 19, 21, 23, 25, 26, 28, 31, 34, 37, 39, 41, 44, 46, 48, 51, 53, 54, 56, 58, 60, 63, 66, 69, 72, 75, 78, 80, 82, 85, 88, 91, 93, 95, 98], "structure_before_relaxing_A": {"symbols": ["O", "O", "O", "O", "O", "O", "O", "O", "O", "O", "O", "O", "O", "O", "O", "O", "O", "O", "O", "O", "O", "O", "O", "O", "O", "O", "O", "O", "O", "O", "Al", "Al", "Al", "Al", "Al", "Al", "Al", "Al", "Ga", "Ga", "Ga", "Ga", "Ga", "Ga", "Ga", "Ga", "Ga", "Ga", "Ga", "Ga", "O", "O", "O", "O", "O", "O", "O", "O", "O", "O", "O", "O", "O", "O", "O", "O", "O", "O", "O", "O", "O", "O", "O", "O", "O", "O", "O", "O", "O", "O", "In", "In", "Al", "Al", "Al", "Al", "Al", "Al", "Al", "Al", "Al", "Al", "Ga", "Ga", "Al", "Al", "Al", "Ga", "Ga", "Ga"], "cell": [[12.157, 0.0, 0.0], [0.0, 3.005, 0.0], [5.28764, 0.0, 27.861937]], "positions": [[1.833653, 0.0, 0.665512], [12.579269, 0.0, 6.211679], [11.167885, 0.0, 11.757846], [7.857656, 1.5025, 0.62849], [6.446272, 1.5025, 6.174657], [5.034888, 1.5025, 11.720824], [5.70705, 0.0, 1.426643], [4.295666, 0.0, 6.97281], [2.884282, 0.0, 12.518977], [11.830916, 1.5025, 1.458166], [10.419532, 1.5025, 7.004333], [9.008148, 1.5025, 12.5505], [9.388531, 0.0, 2.381967], [7.977147, 0.0, 7.928134], [6.565763, 0.0, 13.474301], [3.33017, 1.5025, 2.4243], [1.918786, 1.5025, 7.970467], [12.664402, 1.5025, 13.516634], [1.362208, 0.0, 3.123522], [12.107824, 0.0, 8.669689], [7.36499, 1.5025, 3.086312], [5.953606, 1.5025, 8.632479], [5.002109, 0.0, 4.093359], [3.590725, 0.0, 9.639526], [11.162576, 1.5025, 4.119425], [9.751192, 1.5025, 9.665592], [8.898391, 0.0, 4.956863], [7.487007, 0.0, 10.50303], [2.845381, 1.5025, 4.892461], [13.590997, 1.5025, 10.438628], [7.549491, 0.0, 1.733445], [6.138107, 0.0, 7.279612], [4.726723, 0.0, 12.825779], [1.518601, 1.5025, 1.771516], [12.264217, 1.5025, 7.317683], [10.852833, 1.5025, 12.86385], [3.173021, 0.0, 3.782775], [13.918637, 0.0, 9.328942], [9.247755, 1.5025, 3.795866], [7.836371, 1.5025, 9.342033], [10.809725, 0.0, 1.170664], [9.398341, 0.0, 6.716831], [7.986957, 0.0, 12.262998], [4.690236, 1.5025, 1.129713], [3.278852, 1.5025, 6.67588], [14.024468, 1.5025, 12.222047], [12.175697, 0.0, 4.427511], [10.764313, 0.0, 9.973678], [6.022008, 1.5025, 4.393161], [4.610624, 1.5025, 9.939328], [9.742255, 0.0, 17.297001], [8.405895, 0.0, 22.895609], [3.82925, 1.5025, 17.105623], [14.64989, 1.5025, 22.704231], [13.489092, 0.0, 18.015877], [12.152732, 0.0, 23.614485], [7.594378, 1.5025, 18.137074], [6.258018, 1.5025, 23.735682], [5.479175, 0.0, 19.218331], [16.299815, 0.0, 24.816939], [11.214128, 1.5025, 19.080928], [9.877768, 1.5025, 24.679536], [10.59561, 0.0, 14.228557], [9.25925, 0.0, 19.827165], [7.92289, 0.0, 25.425773], [4.68963, 1.5025, 14.400389], [15.51027, 1.5025, 19.998997], [14.17391, 1.5025, 25.597605], [14.287302, 0.0, 15.119429], [12.950942, 0.0, 20.718037], [11.614582, 0.0, 26.316645], [8.458547, 1.5025, 15.298988], [7.122187, 1.5025, 20.897596], [5.785827, 1.5025, 26.496204], [6.337642, 0.0, 16.140027], [5.001282, 0.0, 21.738635], [15.821922, 0.0, 27.337243], [12.117269, 1.5025, 15.92808], [10.780909, 1.5025, 21.526688], [9.444549, 1.5025, 27.125296], [15.575843, 0.0, 18.45688], [14.239483, 0.0, 24.055488], [9.411701, 1.5025, 18.437517], [8.075341, 1.5025, 24.036125], [12.420022, 0.0, 14.815952], [11.083662, 0.0, 20.41456], [9.747302, 0.0, 26.013168], [6.602645, 1.5025, 15.022055], [5.266285, 1.5025, 20.620663], [16.086925, 1.5025, 26.219271], [6.694288, 0.0, 17.87796], [5.357928, 0.0, 23.476568], [12.483842, 1.5025, 17.71518], [11.147482, 1.5025, 23.313788], [9.353904, 0.0, 15.557585], [8.017544, 0.0, 21.156193], [6.681184, 0.0, 26.754801], [3.14468, 1.5025, 15.441004], [13.96532, 1.5025, 21.039612], [12.62896, 1.5025, 26.63822]]}, "structure_after_relaxing_A": {"symbols": ["O", "O", "O", "O", "O", "O", "O", "O", "O", "O", "O", "O", "O", "O", "O", "O", "O", "O", "O", "O", "O", "O", "O", "O", "O", "O", "O", "O", "O", "O", "Al", "Al", "Al", "Al", "Al", "Al", "Al", "Al", "Ga", "Ga", "Ga", "Ga", "Ga", "Ga", "Ga", "Ga", "Ga", "Ga", "Ga", "Ga", "O", "O", "O", "O", "O", "O", "O", "O", "O", "O", "O", "O", "O", "O", "O", "O", "O", "O", "O", "O", "O", "O", "O", "O", "O", "O", "O", "O", "O", "O", "In", "In", "Al", "Al", "Al", "Al", "Al", "Al", "Al", "Al", "Al", "Al", "Ga", "Ga", "Al", "Al", "Al", "Ga", "Ga", "Ga"], "cell": [[12.157, 0.0, 0.0], [0.0, 3.005, 0.0], [5.28764, 0.0, 27.861937]], "positions": [[1.799474, -0.0, 0.606065], [12.579269, 0.0, 6.211679], [11.14196, 0.0, 11.772558], [7.84132, 1.5025, 0.64107], [6.446272, 1.5025, 6.174657], [5.081711, 1.5025, 11.747339], [5.700447, -0.0, 1.399935], [4.295666, 0.0, 6.97281], [2.927422, 0.0, 12.557832], [11.826835, 1.5025, 1.498917], [10.419532, 1.5025, 7.004333], [8.987532, 1.5025, 12.542029], [9.385121, -0.0, 2.374824], [7.977147, 0.0, 7.928134], [6.622828, 0.0, 13.584619], [3.321807, 1.5025, 2.401305], [1.918786, 1.5025, 7.970467], [12.648278, 1.5025, 13.501751], [1.363964, -0.0, 3.116689], [12.107824, 0.0, 8.669689], [7.361701, 1.5025, 3.088344], [5.953606, 1.5025, 8.632479], [5.000868, -0.0, 4.080843], [3.590725, 0.0, 9.639526], [11.158269, 1.5025, 4.134975], [9.751192, 1.5025, 9.665592], [8.898391, 0.0, 4.956863], [7.479021, 0.0, 10.509827], [2.845381, 1.5025, 4.892461], [13.605124, 1.5025, 10.452655], [7.541355, 0.0, 1.749834], [6.138107, 0.0, 7.279612], [4.802936, 0.0, 12.878983], [1.514623, 1.5025, 1.737653], [12.264217, 1.5025, 7.317683], [10.815343, 1.5025, 12.87782], [3.163349, -0.0, 3.775384], [13.918637, 0.0, 9.328942], [9.254072, 1.5025, 3.795695], [7.836371, 1.5025, 9.342033], [10.822121, 0.0, 1.171252], [9.398341, 0.0, 6.716831], [7.967385, 0.0, 12.279809], [4.677269, 1.5025, 1.10779], [3.278852, 1.5025, 6.67588], [14.049776, 1.5025, 12.23517], [12.175697, 0.0, 4.427511], [10.76074, 0.0, 9.983214], [6.022008, 1.5025, 4.393161], [4.619498, 1.5025, 9.960119], [9.716843, -0.0, 17.27697], [8.405895, 0.0, 22.895609], [3.856003, 1.5025, 17.093496], [14.64989, 1.5025, 22.704231], [13.489092, 0.0, 18.015877], [12.145588, -0.0, 23.601195], [7.594378, 1.5025, 18.137074], [6.262959, 1.5025, 23.750571], [5.479175, 0.0, 19.218331], [16.285478, -0.0, 24.789502], [11.214128, 1.5025, 19.080928], [9.89416, 1.5025, 24.69988], [10.633494, 0.0, 14.251867], [9.25925, 0.0, 19.827165], [7.948616, 0.0, 25.45162], [4.656621, 1.5025, 14.233807], [15.51027, 1.5025, 19.998997], [14.159003, 1.5025, 25.614768], [14.315883, 0.0, 15.168279], [12.950942, 0.0, 20.718037], [11.67076, 0.0, 26.339521], [8.408632, 1.5025, 15.239243], [7.122187, 1.5025, 20.897596], [5.769328, 1.5025, 26.488165], [6.289869, -0.0, 16.120546], [5.001282, 0.0, 21.738635], [15.764153, -0.0, 27.243181], [12.132534, 1.5025, 15.938939], [10.780909, 1.5025, 21.526688], [9.531773, 1.5025, 27.181353], [15.575843, 0.0, 18.45688], [14.206187, -0.0, 24.060061], [9.411701, 1.5025, 18.437517], [8.092248, 1.5025, 24.049709], [12.469711, 0.0, 14.848117], [11.083662, 0.0, 20.41456], [9.793316, 0.0, 26.054734], [6.512509, 1.5025, 14.984204], [5.266285, 1.5025, 20.620663], [16.077675, 1.5025, 26.154745], [6.685199, -0.0, 17.865653], [5.357928, 0.0, 23.476568], [12.491902, 1.5025, 17.720347], [11.147482, 1.5025, 23.313788], [9.325835, -0.0, 15.533675], [8.017544, 0.0, 21.156193], [6.677408, -0.0, 26.743822], [3.200079, 1.5025, 15.403815], [13.96532, 1.5025, 21.039612], [12.662914, 1.5025, 26.744214]]}}, "run_times": ["r²SCAN relaxation of a strained layer in the DFT code, 2 runs (20 atoms): 44 to 47 s each on 16 vCPUs (AMD EPYC, Intel Xeon).", "r²SCAN bands and permittivity of a strained layer in the DFT code, 2 runs (20 atoms): 69 to 175 s each on 16 vCPUs (AMD EPYC, Intel Xeon).", "r²SCAN, HSE06, dielectric-dependent hybrid and spin–orbit levels of a strained layer in the DFT code, 2 runs (20 atoms): 119 to 163 s each on 16 vCPUs (AMD EPYC, Intel Xeon).", "r²SCAN relaxation of the superlattice (100 atoms): 61 s on 16 vCPUs (AMD EPYC)."]}